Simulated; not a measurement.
{"formula": "AgCuCdGeSe4", "space_group": "I-4", "property": "band gap", "method": {"name": "HSE06, without phonons or spin–orbit coupling, but for the values that name the coupling", "program": "dft", "known_error": "In our tests on 80 compounds of Cu or Ag, HSE06 missed the measured gap by 0.35 eV on average, and was usually too narrow."}, "notes": ["The change that spin–orbit coupling makes to the gap is from HSE06 made self-consistent with it."], "values": {"band_gap_eV": 0.82, "gap_type": "direct", "valence_top_at": "Γ", "conduction_bottom_at": "Γ", "least_direct_gap_eV": 0.82, "band_gap_with_spin_orbit_eV": 0.73, "least_direct_gap_with_spin_orbit_eV": 0.73}, "structure": {"cell": {"a": 5.861, "c": 11.313}, "sites": [["Ag", "2a", 0, 0, 0], ["Cu", "2b", 0, 0, 0.5], ["Cd", "2c", 0, 0.5, 0.25], ["Ge", "2d", 0, 0.5, 0.75], ["Se", "8g", 0.2133, 0.2544, 0.6222]], "relaxed_in": "r²SCAN+rVV10", "starting_structure": "a calculated one from the Open Quantum Materials Database"}, "ground_state": {"method": "r²SCAN+rVV10", "program": "dft", "energy_above_hull_meV_per_atom": 13, "band_gap_eV": 0.13, "magnetic_order": "none"}, "run_times": {"this_property": ["HSE06 single point with band energies, 2 runs (8 atoms, 75 k-points): 33 s (bands at 1 k-point) and 49 s (bands at 3 k-points) on 16 vCPUs (AMD EPYC).", "HSE06 single point (8 atoms, 75 k-points): 27 s on 16 vCPUs (AMD EPYC).", "r²SCAN+SOC single point with band energies (8 atoms, 75 k-points, with a search for the band edges): 43 s on 16 vCPUs (AMD EPYC).", "HSE06+SOC single point (8 atoms, 75 k-points): 2.6 min on 16 vCPUs (AMD EPYC).", "HSE06+SOC single point with band energies (8 atoms, 75 k-points, bands at 3 k-points): 2.6 min on 32 vCPUs (AMD EPYC).", "r²SCAN single point, 2 runs (8 atoms): 16 s (4×4×4 k-mesh) and 35 s (200 k-points) on 4 vCPUs (Intel Xeon).", "r²SCAN single point with band energies, 2 runs (8 atoms, 128 k-points): 9 s (bands at 3 k-points) and 20 s (bands at 97 k-points) on 4 vCPUs (AMD EPYC).", "Together these used 2.8 vCPU-hours."]}}